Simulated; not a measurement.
{"material": "P6₃/mmc BN(0001) on monolayer WSe₂", "what": "A dielectric film's permittivity, and the inverse capacitance of its ideal interface, calculated in r²SCAN+rVV10", "check_against_measurements": "The interface capacitance from this method failed its check against measurements, so it is only an ideal, abrupt interface's and shouldn't be taken for a real device's. On six measured capacitors it did worse than guessing, being about 60 m²/F too low for two of amorphous Al₂O₃, for which sapphire stood in, and from 7 too low to 9 too high for the others. The permittivities were far better than guessing, but also missed the bars that were set beforehand: the static one through a few crystals with soft modes, and the electronic one narrowly.", "cell": {"method": "Both lattices are from r²SCAN+rVV10 in VASP, and the channel is strained to fit the film. This is the pair's smallest fit, whose faces needn't be those that would grow. The learned potential PET-MAD, with D3's dispersion, relaxed 32 placings and chose the endings and how the two lie, on a thicker channel that was then cut to one layer. r²SCAN+rVV10 in our DFT code then relaxed the stack to 0.01 eV/Å, within any symmetry that it nearly had, and with the channel's furthest plane of atoms held where that potential left it. The DFT runs have no spin. It wasn't searched for unstable modes, and nothing tests whether the two would react.", "film": {"bulk_lattice_lengths_A": [2.502, 2.502, 6.471], "atoms": 112, "thickness_between_outer_atoms_A": 22.9, "plane_at_the_interface_before_relaxing": "7 B and 7 N"}, "channel": {"bulk_lattice_lengths_A": [3.299, 3.299, 13.083], "atoms": 12, "thickness_between_outer_atoms_A": 3.3, "plane_at_the_interface_before_relaxing": "4 Se", "strain_in_the_plane": "+0.3% and +0.3%"}, "shortest_distance_across": "3.48 Å, from the channel's Se to the film's B"}, "definitions": "The permittivity is along the film's normal. For a film of thickness t, 1/C per area is t/(ε ε₀) plus this one interface's inverse capacitance, and a capacitor's other interface adds its own. t counts from where the film would begin if all its atoms had the density of its middle, and each Å by which that plane is moved into the film adds 11.29/ε m²/F. A negative value only means that the film acts thinner than t. The added oxide thickness is the same quantity in Å of SiO₂. The channel's quantum capacitance is left out, and is a further term in series, which can be far larger. Here t counts from 1.82 Å above the channel's highest atom. Our DFT code's own output counts t from the input's dielectric_boundary, midway between the two sides, so it prints another value.", "with_relaxed_ions": {"method": "r²SCAN+rVV10, on 6×6 k-points with 0.026 eV of Fermi–Dirac smearing. A charged sheet over the film draws in 3×10¹² electrons per cm², and the values come from a straight line through the potential's change in the film. The ions relax in its field, at 0 K, with the film free along its normal and in shear but clamped in its plane. In a first attempt the gate moved an atom by 0.13 Å, so the stack was relaxed more tightly beforehand. That moved atoms up to 0.14 Å from the structure below, and for these values t counts from 1.83 Å above the highest atom under the film.", "program": "Our DFT code (PAW, 500 eV)", "known_error": "The permittivity was a median of 4% from measurements at room temperature, on 39 crystals, but four of the five measured above 30 came out 18 to 110% too high. The inverse capacitance failed its check, and in trials on about 40 stacks a thicker film, a tighter relaxation or an electrode's finer k-mesh moved it by up to 0.8 m²/F, but for one that then fell into another structure.", "warnings": ["Some of these results are doubtful; see the notes after them."], "errors_from_the_lines_bend_and_any_leak_alone": {"permittivity": 0.003, "inverse_capacitance_m2_per_F": 0.04}, "static_permittivity": 3.26, "inverse_interface_capacitance_m2_per_F": 8.6, "added_oxide_thickness_A": 3.0, "notes_on_the_results": {"warnings": ["The structure below isn't a minimum, as a tighter relaxation moved atoms by up to 0.14 Å. The frozen values are from before that and the relaxed ones from after, so they differ by more than the ions' response."]}}, "with_frozen_ions": {"method": "r²SCAN+rVV10, on 6×6 k-points with 0.026 eV of Fermi–Dirac smearing. A charged sheet over the film draws in 3×10¹² electrons per cm², and the values come from a straight line through the potential's change in the film. The ions are frozen.", "program": "Our DFT code (PAW, 500 eV)", "known_error": "The permittivity was 5% too high on average, against 36 measured crystals. This inverse capacitance wasn't compared with measurements. A k-mesh twice as fine moved it by up to 0.3 m²/F on ten electrodes. VASP repeated it within 0.5 on five of the six stacks that had a value in both codes.", "warnings": ["Some of these results are doubtful; see the notes after them."], "errors_from_the_lines_bend_and_any_leak_alone": {"permittivity": 0.003, "inverse_capacitance_m2_per_F": 0.05}, "electronic_permittivity": 2.74, "inverse_interface_capacitance_m2_per_F": 8.7, "added_oxide_thickness_A": 3.0, "notes_on_the_results": {"warnings": ["The structure below isn't a minimum, as a tighter relaxation moved atoms by up to 0.14 Å. The frozen values are from before that and the relaxed ones from after, so they differ by more than the ions' response."]}}, "bulk_crystal": {"method": "The dielectric response of the film's bulk crystal in r²SCAN+rVV10, along the film's normal, at 0 K and in a fixed cell", "program": "our DFT code", "known_error": "Against measurements, the electronic value was 5% too high on average (41 crystals). The static one was a median of 5% off (43), but up to 60% too high where a mode is soft, and over three times too high in rutile.", "pressure_at_this_lattice_GPa": -0.4, "static_permittivity": 3.34, "electronic_permittivity": 2.77}, "structure": {"about": "As relaxed above. The first 112 atoms are the film's.", "cell_in_the_plane_A": [[-1.251, 6.501], [-5.005, -4.334]], "symbols": "B N B N B N B N B N B N B N B N B N B N B N B N B N B N B N B N B N B N B N B N B N B N B N B N B N B N B N B N B N B N B N B N B N B N B N B N B N B N B N B N B N B N B N B N B N B N B N B N B N B N B N B N B N B N B N B N Se W Se Se W Se Se W Se Se W Se", "positions_A": "-3.68 -0.79 35.65; -2.43 -1.52 35.65; -2.43 -1.51 32.36; -3.68 -0.79 32.36; -3.68 -0.79 29.09; -2.43 -1.51 29.09; -2.42 -1.51 25.83; -3.67 -0.79 25.83; -3.67 -0.79 22.56; -2.42 -1.51 22.56; -2.42 -1.51 19.30; -3.67 -0.79 19.30; -3.67 -0.79 16.04; -2.42 -1.51 16.04; -2.42 -1.51 12.77; -3.67 -0.78 12.78; -4.93 1.37 35.65; -3.68 0.65 35.65; -3.68 0.65 32.36; -4.93 1.38 32.36; -4.93 1.38 29.09; -3.68 0.66 29.09; -3.67 0.66 25.83; -4.93 1.38 25.83; -4.92 1.38 22.56; -3.67 0.66 22.56; -3.67 0.66 19.30; -4.92 1.38 19.30; -4.92 1.38 16.04; -3.67 0.66 16.04; -3.67 0.66 12.77; -4.92 1.38 12.77; -2.43 1.37 35.65; -1.18 0.65 35.65; -1.18 0.65 32.36; -2.43 1.38 32.36; -2.43 1.38 29.09; -1.17 0.66 29.09; -1.17 0.66 25.83; -2.42 1.38 25.83; -2.42 1.38 22.56; -1.17 0.66 22.56; -1.17 0.66 19.30; -2.42 1.38 19.30; -2.42 1.38 16.04; -1.17 0.66 16.04; -1.16 0.66 12.77; -2.41 1.38 12.77; -3.68 3.54 35.65; -2.43 2.82 35.65; -2.43 2.82 32.36; -3.68 3.54 32.36; -3.68 3.54 29.09; -2.43 2.82 29.09; -2.42 2.82 25.83; -3.67 3.55 25.83; -3.67 3.55 22.56; -2.42 2.82 22.56; -2.42 2.83 19.30; -3.67 3.55 19.30; -3.67 3.55 16.04; -2.42 2.83 16.04; -2.42 2.83 12.78; -3.67 3.55 12.77; -4.93 -2.96 35.65; -4.93 2.82 35.65; -4.93 2.82 32.36; -4.93 -2.96 32.36; -4.93 -2.96 29.09; -4.93 2.82 29.09; -4.93 2.82 25.83; -4.93 -2.95 25.83; -4.92 -2.95 22.56; -4.92 2.82 22.56; -4.92 2.83 19.30; -4.92 -2.95 19.30; -4.92 -2.95 16.04; -4.92 2.83 16.04; -4.92 2.83 12.77; -4.92 -2.95 12.79; -1.18 3.54 35.65; -4.93 -1.52 35.65; -4.93 -1.51 32.36; -1.18 3.54 32.36; -1.17 3.54 29.09; -4.93 -1.51 29.09; -4.93 -1.51 25.83; -1.17 3.55 25.83; -1.17 3.55 22.56; -4.92 -1.51 22.56; -4.92 -1.51 19.30; -1.17 3.55 19.30; -1.17 3.55 16.04; -4.92 -1.51 16.04; -4.92 -1.51 12.79; -1.16 3.55 12.79; -1.18 -0.79 35.65; -1.18 4.99 35.65; -1.18 4.99 32.36; -1.18 -0.79 32.36; -1.17 -0.79 29.09; -1.17 4.99 29.09; -1.17 4.99 25.83; -1.17 -0.79 25.83; -1.17 -0.79 22.56; -1.17 4.99 22.56; -1.17 4.99 19.30; -1.17 -0.79 19.30; -1.17 -0.79 16.04; -1.17 4.99 16.04; -1.16 4.99 12.77; -1.16 -0.78 12.76; -3.50 1.90 6.00; -1.63 2.26 7.66; -3.50 1.90 9.32; -0.37 0.82 6.00; -4.75 3.34 7.66; -0.38 0.81 9.32; -2.88 -1.35 6.00; -2.25 5.51 7.66; -2.87 -1.35 9.32; -1.00 4.07 6.00; -4.13 0.09 7.66; -1.00 4.07 9.32"}, "run_times": ["structure search with the learned potential PET-MAD and D3 (136 atoms): 494 s on 16 vCPUs (AMD EPYC).", "r²SCAN+rVV10 relaxation of the stack in our DFT code (124 atoms): 408 s on 16 vCPUs (AMD EPYC).", "r²SCAN+rVV10 gating of the stack with frozen ions in our DFT code (124 atoms): 546 s on 16 vCPUs (AMD EPYC).", "r²SCAN+rVV10 gating of the stack with relaxed ions in our DFT code, 2 runs (124 atoms): 1,314 to 1,701 s each on 32 vCPUs (AMD EPYC).", "r²SCAN+rVV10 dielectric response of the bulk crystal in our DFT code (4 atoms): 15 s on 16 vCPUs (AMD EPYC)."]}